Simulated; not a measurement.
{"material": "amorphous La₀.₈Si₀.₂O₁.₆ on monolayer WS₂", "family": "amorphous insulators on monolayer channels", "design": {"channel": "WS2", "host": "La", "guest": "Si", "share": 0.2, "nitrogen": 0}, "what": "one periodic stack of amorphous La₀.₈Si₀.₂O₁.₆ and monolayer WS₂, with two interfaces", "formula": "La32W12H8O68S24Si8", "method": "A stack is periodic, with one perfect trigonal prismatic sheet of 12 formula units between the two faces of a film of the insulator. The film was melted and quenched alone by the learned potential PET-MAD, with every mass set to 25 u, and four hydrogens on each face, which extra anions balance (two H₂O in an oxide). Restraints kept it within 21 Å, the anions apart, and each hydrogen on an anion near its face. That potential, with D3's dispersion, laid the sheet on the film and set the stack's height. Then r²SCAN+rVV10 relaxed its atoms for up to about eight steps at Γ, and r²SCAN at one other k-point lined up the sheet and the film's middle by the potentials at their atoms. The insulator's edges are medians over 6 cells of the glass alone, which PET-MAD quenched and r²SCAN relaxed. They are from PBE0 with 1/ε∞ of exact exchange, in one snapshot of PET-MAD's zero-point and 300 K vibrations. The sheet is cut from the 2H crystal, as r²SCAN+rVV10 relaxes that. Its edges are the free sheet's in HSE06, each moved as spin–orbit coupling moves r²SCAN's. The code is our DFT code, but for the crystal, the spin–orbit shifts and the glass's ε∞, which are VASP's.", "check_against_measurements": {"summary": "This method failed its check, against 20 barriers for holes by photoemission on MoS₂ and WS₂ of one or more layers. A change of insulator was 1.31 eV off (root mean square), where 0.5 was allowed and predicting no change gives 1.28. The values were 1.0 eV off, and the worst, one each of TiO₂ and ZnO, 2.5 eV. Three changes of channel on silica were 0.95 eV off, against 0.57. Six conduction edges by internal photoemission were from 0.4 eV too low to 1.4 eV too high. These figures are from before hydrogen was tethered to the anions in the melt. The channel's gap, which the barrier for electrons subtracts, is unchecked, as are the density, the permittivity and the bonds.", "properties": {}}, "caveats": ["The barriers rest on the dipoles of the film's faces, which the potential and the assumed amount of hydrogen set, and the standard errors leave that out. The potential feels no long-range field, and nothing keeps a film unpolarised. So a stack's barriers are for the film's middle, between faces whose own can differ by 2 eV. An insulator that is grown on a sheet may meet it quite differently, and its screening of the sheet's gap isn't included.", "A stack has a gap if r²SCAN gives it over 0.3 eV at its one k-point. The others are averaged in, and the mean is unsound if they are the majority.", "By our own rule, a cell is partly crystallised if its cations' strongest Bragg peak is over half a perfect crystal's. Glassy ones have 0.15 to 0.4 of it, and some lie between.", "The hybrid's gaps of these glasses can miss those of real films by about 2 eV either way. Silica's is 9.9 eV against a measured 8.9 (Afanas'ev and Stesmans, 2000).", "The quick quench leaves defects in some films, such as molecules of water, or silicon with under four anions."], "this_stack": {"electron_barrier_ev": 2.978, "hole_barrier_ev": 0.769, "r2scan_gap_at_one_k_point_ev": 1.371}, "mean_of_all_stacks": {"electron_barrier_ev": 3.402, "hole_barrier_ev": 0.341, "percent_with_a_gap": 100.0}, "partly_crystallised": false, "strongest_bragg_peak_of_the_cations": 0.2, "closest_pair_across_without_hydrogen": {"atoms": "S–O", "angstrom": 2.67}, "hydrogens_on_no_anion": 0, "oxygens_with_two_or_more_hydrogens": 0, "silicons_with_under_four_anions": 0, "quench_ps": 15.0, "structure_from_learned_potential": {"lattice_angstrom": [[10.97, 0.0, 0.0], [-5.485, 9.5, 0.0], [0.0, 0.0, 25.391]], "sites_fractional": [["W", 0.1669, 0.6645, 0.0572], ["S", 0.8356, 0.3316, 0.9967], ["S", 0.8321, 0.3306, 0.1202], ["W", 0.3339, 0.9971, 0.0573], ["S", 1.0, 0.6642, 0.9961], ["S", 0.0017, 0.6649, 0.1193], ["W", 0.1679, 0.1643, 0.0601], ["S", 0.8338, 0.83, 0.9961], ["S", 0.8339, 0.8302, 0.1195], ["W", 0.3332, 0.4981, 0.0592], ["S", 0.0031, 0.1657, 0.9993], ["S", 0.9992, 0.163, 0.1209], ["W", 0.4997, 0.8303, 0.0568], ["S", 0.166, 0.4958, 0.997], ["S", 0.167, 0.5001, 0.1202], ["W", 0.5001, 0.3317, 0.0585], ["S", 0.1679, 0.0, 0.9967], ["S", 0.1686, 0.9963, 0.1201], ["W", 0.6671, 0.6642, 0.0582], ["S", 0.3314, 0.3313, 0.9988], ["S", 0.3351, 0.3318, 0.1212], ["W", 0.8349, 0.9963, 0.0581], ["S", 0.4991, 0.6623, 0.9963], ["S", 0.5015, 0.6669, 0.1197], ["W", 0.6687, 0.1649, 0.0575], ["S", 0.3333, 0.8311, 0.9951], ["S", 0.3337, 0.8304, 0.1183], ["W", 0.8351, 0.4979, 0.0584], ["S", 0.5018, 0.1655, 0.9964], ["S", 0.5007, 0.1652, 0.1179], ["W", 0.0007, 0.8309, 0.0579], ["S", 0.6677, 0.4958, 0.9978], ["S", 0.6678, 0.4982, 0.1201], ["W", 0.0004, 0.3314, 0.0595], ["S", 0.6689, 0.9981, 0.9959], ["S", 0.668, 0.9962, 0.1175], ["O", 0.66, 0.5463, 0.689], ["O", 0.5589, 0.3817, 0.544], ["La", 0.2617, 0.8191, 0.8287], ["O", 0.4005, 0.0975, 0.4256], ["O", 0.3819, 0.033, 0.5631], ["O", 0.1834, 0.1679, 0.6833], ["O", 0.7669, 0.2147, 0.8481], ["O", 0.0512, 0.7553, 0.3527], ["Si", 0.1788, 0.6427, 0.4684], ["La", 0.0139, 0.4078, 0.8693], ["La", 0.1865, 0.3452, 0.7514], ["La", 0.4595, 0.4411, 0.6202], ["O", 0.2168, 0.2357, 0.5834], ["O", 0.3637, 0.837, 0.6404], ["Si", 0.0425, 0.0551, 0.4314], ["Si", 0.7183, 0.5206, 0.5445], ["La", 0.8713, 0.4005, 0.4658], ["O", 0.5056, 0.007, 0.2123], ["La", 0.1315, 0.5782, 0.3394], ["O", 0.5541, 0.2167, 0.7668], ["La", 0.6344, 0.3179, 0.8589], ["La", 0.3335, 0.3943, 0.322], ["O", 0.8189, 0.4606, 0.5665], ["O", 0.2383, 0.6345, 0.8737], ["O", 0.8066, 0.2436, 0.6456], ["O", 0.4951, 0.5794, 0.7605], ["La", 0.8634, 0.6928, 0.8473], ["Si", 0.7929, 0.089, 0.641], ["O", 0.0378, 0.6796, 0.7803], ["O", 0.9712, 0.5318, 0.6898], ["La", 0.7208, 0.4946, 0.3081], ["La", 0.616, 0.1999, 0.5748], ["O", 0.0502, 0.1393, 0.4834], ["O", 0.9787, 0.3285, 0.5348], ["O", 0.7533, 0.56, 0.4833], ["O", 0.8467, 0.2092, 0.4091], ["O", 0.0537, 0.6801, 0.4724], ["O", 0.1395, 0.3668, 0.6512], ["O", 0.6946, 0.5073, 0.7869], ["La", 0.5225, 0.8697, 0.2794], ["La", 0.1886, 0.1541, 0.8688], ["La", 0.0584, 0.9596, 0.748], ["La", 0.2852, 0.9456, 0.4866], ["O", 0.0325, 0.8695, 0.6619], ["O", 0.9473, 0.0984, 0.6286], ["O", 0.3918, 0.0673, 0.8415], ["O", 0.699, 0.0147, 0.5877], ["La", 0.2093, 0.3792, 0.503], ["O", 0.0991, 0.3603, 0.3159], ["O", 0.2181, 0.6246, 0.529], ["O", 0.8766, 0.9515, 0.416], ["La", 0.4408, 0.6271, 0.8503], ["O", 0.866, 0.5039, 0.8791], ["O", 0.7796, 0.7645, 0.7519], ["La", 0.7977, 0.7929, 0.6498], ["La", 0.8899, 0.7243, 0.4169], ["O", 0.227, 0.6222, 0.7396], ["O", 0.9648, 0.1514, 0.8824], ["O", 0.9997, 0.4143, 0.7759], ["O", 0.6263, 0.9467, 0.3583], ["O", 0.7782, 0.9921, 0.2628], ["O", 0.3987, 0.5298, 0.5534], ["La", 0.7953, 0.0615, 0.4908], ["La", 0.0295, 0.4784, 0.6054], ["La", 0.7152, 0.3613, 0.7064], ["La", 0.9149, 0.1396, 0.3377], ["La", 0.5289, 0.3851, 0.4348], ["O", 0.6671, 0.1859, 0.4872], ["O", 0.5199, 0.425, 0.2596], ["O", 0.611, 0.5548, 0.8848], ["La", 0.4723, 0.1937, 0.2456], ["O", 0.3761, 0.4652, 0.4251], ["O", 0.078, 0.9121, 0.8394], ["O", 0.3076, 0.9775, 0.7431], ["O", 0.0019, 0.1243, 0.7766], ["O", 0.6681, 0.2656, 0.2929], ["O", 0.7292, 0.8403, 0.8644], ["O", 0.5347, 0.6924, 0.6444], ["La", 0.6057, 0.151, 0.3758], ["O", 0.2906, 0.1889, 0.7814], ["O", 0.4198, 0.2829, 0.8989], ["O", 0.2297, 0.1402, 0.2736], ["O", 0.726, 0.9873, 0.6919], ["O", 0.1023, 0.9487, 0.4411], ["Si", 0.3901, 0.1172, 0.7811], ["La", 0.5232, 0.7265, 0.4083], ["O", 0.4876, 0.8354, 0.8046], ["Si", 0.1193, 0.2131, 0.6339], ["O", 0.4519, 0.2865, 0.3528], ["O", 0.7194, 0.6399, 0.5808], ["La", 0.2308, 0.0007, 0.3517], ["O", 0.5196, 0.2487, 0.6499], ["O", 0.7484, 0.4175, 0.3932], ["La", 0.2855, 0.0007, 0.6459], ["O", 0.9515, 0.5269, 0.2771], ["O", 0.4113, 0.9962, 0.3111], ["O", 0.1173, 0.4972, 0.4349], ["O", 0.6586, 0.6203, 0.3791], ["O", 0.314, 0.7667, 0.4378], ["O", 0.3717, 0.6481, 0.3243], ["O", 0.1218, 0.1475, 0.3795], ["O", 0.5998, 0.8419, 0.4889], ["Si", 0.65, 0.5986, 0.7488], ["La", 0.4658, 0.7632, 0.5683], ["Si", 0.0582, 0.5662, 0.7452], ["La", 0.7715, 0.0372, 0.8094], ["O", 0.2307, 0.3854, 0.8394], ["La", 0.4607, 0.7871, 0.7112], ["H", 0.162, 0.1112, 0.2454], ["H", 0.9254, 0.4392, 0.2597], ["H", 0.5687, 0.0218, 0.1835], ["H", 0.8144, 0.0091, 0.2274], ["H", 0.4545, 0.3815, 0.906], ["H", 0.6278, 0.5769, 0.9217], ["H", 0.7444, 0.8611, 0.9014], ["H", 0.916, 0.1209, 0.9155]]}, "structure_after_r2scan": {"lattice_angstrom": [[10.97, 0.0, 0.0], [-5.485, 9.5, 0.0], [0.0, 0.0, 25.391]], "sites_fractional": [["W", 0.2343, 0.7107, 0.0617], ["S", 0.9045, 0.3785, 0.0012], ["S", 0.9015, 0.3781, 0.1249], ["W", 0.4022, 0.0441, 0.0621], ["S", 0.0676, 0.7113, 0.0002], ["S", 0.0691, 0.711, 0.1246], ["W", 0.2374, 0.2124, 0.0646], ["S", 0.9018, 0.8776, 0.0013], ["S", 0.9033, 0.8788, 0.1252], ["W", 0.4019, 0.5453, 0.0651], ["S", 0.073, 0.2127, 0.0029], ["S", 0.0689, 0.2108, 0.1262], ["W", 0.5679, 0.8784, 0.0628], ["S", 0.2363, 0.5428, 0.0017], ["S", 0.2343, 0.5465, 0.1257], ["W", 0.5695, 0.3803, 0.0631], ["S", 0.2348, 0.0459, 0.0014], ["S", 0.237, 0.0433, 0.1252], ["W", 0.7356, 0.7118, 0.0639], ["S", 0.4017, 0.3809, 0.0033], ["S", 0.4038, 0.3788, 0.1267], ["W", 0.9037, 0.0453, 0.063], ["S", 0.5673, 0.71, 0.0022], ["S", 0.5697, 0.7141, 0.1259], ["W", 0.7364, 0.2121, 0.0625], ["S", 0.4019, 0.8776, 0.9998], ["S", 0.399, 0.8757, 0.1233], ["W", 0.9024, 0.5451, 0.0628], ["S", 0.5697, 0.2135, 0.0006], ["S", 0.569, 0.2123, 0.1234], ["W", 0.0689, 0.8775, 0.063], ["S", 0.7363, 0.5463, 0.0015], ["S", 0.7366, 0.5453, 0.1255], ["W", 0.0697, 0.3778, 0.064], ["S", 0.7364, 0.0448, 0.0009], ["S", 0.7363, 0.0451, 0.1238], ["O", 0.6317, 0.5281, 0.6872], ["O", 0.5366, 0.3648, 0.5388], ["La", 0.2333, 0.7984, 0.8255], ["O", 0.376, 0.0845, 0.4199], ["O", 0.3644, 0.006, 0.5618], ["O", 0.1554, 0.1457, 0.6824], ["O", 0.7383, 0.181, 0.8512], ["O", 0.0324, 0.7414, 0.3493], ["Si", 0.1616, 0.6368, 0.4752], ["La", 0.989, 0.3896, 0.8659], ["La", 0.1608, 0.3229, 0.7488], ["La", 0.4354, 0.4286, 0.6145], ["O", 0.1921, 0.2144, 0.5813], ["O", 0.332, 0.8146, 0.6404], ["Si", 0.0235, 0.0466, 0.4243], ["Si", 0.6965, 0.5033, 0.542], ["La", 0.856, 0.3926, 0.4647], ["O", 0.5356, 0.0224, 0.2085], ["La", 0.1021, 0.5608, 0.3365], ["O", 0.5315, 0.1904, 0.7657], ["La", 0.6045, 0.288, 0.8575], ["La", 0.3109, 0.3825, 0.3218], ["O", 0.7962, 0.442, 0.5636], ["O", 0.2143, 0.618, 0.8745], ["O", 0.7801, 0.2254, 0.6445], ["O", 0.4633, 0.5566, 0.7574], ["La", 0.8334, 0.6693, 0.8452], ["Si", 0.7664, 0.0705, 0.6399], ["O", 0.0042, 0.646, 0.7832], ["O", 0.9433, 0.5128, 0.6893], ["La", 0.7088, 0.4892, 0.3058], ["La", 0.595, 0.183, 0.5707], ["O", 0.0364, 0.1243, 0.4787], ["O", 0.9466, 0.2982, 0.5314], ["O", 0.7386, 0.5511, 0.4817], ["O", 0.8352, 0.2054, 0.4066], ["O", 0.0466, 0.6878, 0.4726], ["O", 0.1212, 0.3491, 0.6496], ["O", 0.66, 0.4842, 0.7865], ["La", 0.501, 0.859, 0.2796], ["La", 0.1601, 0.1346, 0.8654], ["La", 0.0301, 0.9383, 0.7463], ["La", 0.2591, 0.9439, 0.4844], ["O", 0.0023, 0.8518, 0.661], ["O", 0.9221, 0.0818, 0.6276], ["O", 0.3642, 0.0469, 0.84], ["O", 0.6723, 0.9951, 0.587], ["La", 0.1842, 0.365, 0.4989], ["O", 0.0782, 0.3491, 0.3112], ["O", 0.1709, 0.5899, 0.5356], ["O", 0.8575, 0.9465, 0.4093], ["La", 0.4091, 0.6021, 0.8468], ["O", 0.8301, 0.4758, 0.8805], ["O", 0.7487, 0.7439, 0.7519], ["La", 0.7684, 0.7755, 0.6471], ["La", 0.8712, 0.7141, 0.4145], ["O", 0.1972, 0.5976, 0.7416], ["O", 0.9704, 0.1691, 0.8994], ["O", 0.9653, 0.382, 0.7725], ["O", 0.6041, 0.9367, 0.3573], ["O", 0.7575, 0.9669, 0.2607], ["O", 0.3778, 0.5184, 0.5459], ["La", 0.7816, 0.0523, 0.4882], ["La", 0.9997, 0.4507, 0.6051], ["La", 0.6845, 0.3424, 0.703], ["La", 0.8911, 0.1288, 0.3338], ["La", 0.515, 0.3808, 0.4315], ["O", 0.646, 0.1752, 0.4819], ["O", 0.5172, 0.4189, 0.2533], ["O", 0.5784, 0.5366, 0.8882], ["La", 0.4637, 0.1882, 0.2462], ["O", 0.3522, 0.4466, 0.4194], ["O", 0.0526, 0.8877, 0.8393], ["O", 0.279, 0.9574, 0.7415], ["O", 0.9773, 0.1012, 0.7816], ["O", 0.6621, 0.2571, 0.2916], ["O", 0.7272, 0.8382, 0.8636], ["O", 0.5069, 0.6756, 0.6393], ["La", 0.5893, 0.1444, 0.3758], ["O", 0.2722, 0.1757, 0.7798], ["O", 0.3903, 0.2563, 0.9045], ["O", 0.217, 0.1367, 0.269], ["O", 0.7013, 0.9712, 0.692], ["O", 0.0808, 0.9377, 0.4318], ["Si", 0.3652, 0.0969, 0.7792], ["La", 0.5047, 0.7159, 0.4091], ["O", 0.4664, 0.8173, 0.8023], ["Si", 0.0957, 0.1931, 0.6321], ["O", 0.4467, 0.2822, 0.347], ["O", 0.6942, 0.6176, 0.5801], ["La", 0.2093, 0.9894, 0.3461], ["O", 0.4939, 0.2305, 0.6459], ["O", 0.7426, 0.4192, 0.3908], ["La", 0.2623, 0.9825, 0.6434], ["O", 0.9345, 0.5204, 0.2687], ["O", 0.3925, 0.9857, 0.3062], ["O", 0.1082, 0.5018, 0.4358], ["O", 0.6382, 0.6111, 0.3781], ["O", 0.3177, 0.7639, 0.4597], ["O", 0.3458, 0.6389, 0.3242], ["O", 0.1046, 0.1426, 0.3732], ["O", 0.598, 0.8265, 0.4882], ["Si", 0.6199, 0.5775, 0.7471], ["La", 0.4378, 0.7524, 0.5624], ["Si", 0.0271, 0.5385, 0.7448], ["La", 0.7306, 0.0082, 0.802], ["O", 0.2089, 0.3695, 0.8373], ["La", 0.4295, 0.7609, 0.7075], ["H", 0.149, 0.1144, 0.2414], ["H", 0.9063, 0.4314, 0.2517], ["H", 0.6361, 0.07, 0.204], ["H", 0.795, 0.9622, 0.2269], ["H", 0.4313, 0.3578, 0.9069], ["H", 0.6035, 0.5698, 0.9239], ["H", 0.7397, 0.8642, 0.9004], ["H", 0.871, 0.1103, 0.9061]]}, "definitions": "The barrier for holes is the channel's valence edge less the insulator's, and that for electrons is the insulator's conduction edge less the channel's. By our own rule, the glass's valence edge passes over one filled level for every 20 anions, which in oxides usually puts it 0.2 to 0.7 eV under the highest, and with nitrogen can put it further. Its conduction edge passes over up to as many empty levels that are spread over fewer than ten atoms.", "run_times": ["r²SCAN and HSE06 on the channel in our DFT code, 2 runs (3 to 12 atoms): 22 to 28 s each on 16 vCPUs (AMD EPYC, Intel Xeon).", "melt, quench and vibrations of the glass with PET-MAD, 6 runs (91 atoms): 763 to 1,144 s each on 4 vCPUs (Intel Xeon).", "r²SCAN relaxation of the glass in our DFT code, 6 runs (91 atoms): 180 to 575 s each on 16 vCPUs (AMD EPYC, Intel Xeon).", "levels of the glass in our DFT code, once with HSE06 and twice with dielectric-dependent PBE0, 6 runs (91 atoms): 192 to 446 s each on 16 vCPUs (AMD EPYC, Intel Xeon).", "melt and quench of the film with PET-MAD, 16 runs (116 atoms): 871 to 2,004 s each on 4 vCPUs (AMD EPYC, Intel Xeon).", "relaxation of the sheet on the film with PET-MAD and D3, 16 runs (152 atoms): 375 to 626 s each on 4 vCPUs (AMD EPYC).", "r²SCAN+rVV10 relaxation of the stack in our DFT code, 16 runs (152 atoms): 110 to 312 s each on 16 vCPUs (AMD EPYC, Intel Xeon)."]}